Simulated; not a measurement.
{"formula": "CdS", "space_group": "P6_3mc", "property": "point defect", "of": {"defect": "Li on Cd's site", "site": ["Cd", "2b", "1/3", "2/3", 0.8332]}, "method": {"name": "DD-RSH-CAM supercell at one k-point, with the atoms held where r²SCAN+rVV10 left them after a search in PBEsol, and corrected for its size", "program": "VASP 6.6.1, with our DFT code for the band gap and the permittivities, and pydefect 0.10.1 for the correction", "known_error": "Four deep acceptors' levels were 0.4 to 1.2 eV deeper than measured."}, "notes": ["VASP then ran DD-RSH-CAM on four of the defect's structures and on the perfect cell, with the atoms held. Those are the states that were stable in r²SCAN or might become so, and the hybrid hasn't tested any other charge. The valence-band top is the perfect cell's highest level, moved by r²SCAN's step from its k-point to the true top, and the gap of 2.8 eV is DD-RSH-CAM's by our DFT code. DD-RSH-CAM's share of exact exchange falls from 100% at short range to 18% at long range, which is the inverse of the crystal's electronic permittivity, and is half way between at 0.4 Å.", "This Li has no valence electron left to give once the defect's charge is −1, so at +1 the further holes are on the host's atoms. Only the nearest neighbours are listed, so longer bonds may be left out.", "The remaining notes are on the crystal's structure and ground state.", "A crystal with this formula and space group has been made, but this one began from another, predicted structure, and needn't have the same arrangement of atoms.", "The gap in r²SCAN+rVV10 is typically 20 to 30% too narrow, by our tests."], "caution": "Some of these results are doubtful; see the notes after them.", "structure": {"cell": {"a": 4.139, "c": 20.245}, "sites": [["Cd", "2a", 0, 0, 0], ["Cd", "2b", "1/3", "2/3", 0.1665], ["Cd", "2b", "1/3", "2/3", 0.8332], ["S", "2a", 0, 0, 0.1252], ["S", "2b", "1/3", "2/3", 0.2917], ["S", "2b", "1/3", "2/3", 0.9584]], "relaxed_in": "r²SCAN+rVV10", "starting_structure": "a calculated one from the Alexandria database"}, "values": {"host_band_gap_eV": 2.75, "stable_charges": [1, -1], "transition_levels": [{"charges": "+1/-1", "above_valence_band_eV": 0.83, "below_conduction_band_eV": 1.92}]}, "ground_state": {"method": "r²SCAN+rVV10", "program": "our DFT code", "energy_above_hull_meV_per_atom": 0, "magnetic_order": "none"}, "notes_on_the_results": {"notes": ["Charges from +1 to −1 were calculated, in a supercell of 84 atoms whose images lie 11.0 Å apart. There, at one mean-value k-point, away from Γ, VASP relaxed twelve defect structures with PBEsol, and then, with r²SCAN+rVV10, the best at each charge that the defect held. A relaxation stops, often at its first step in the second functional, once it is predicted to gain under 4 meV more in the first or 8 meV in the second, and that gain is counted. One that runs out of steps may have up to 50 meV left. The size correction (after Kumagai and Oba) uses a static permittivity of 8.8 to 8.9 by axis. Of three sites it is on the one that is lowest at a charge of −1, by 0.01 and 0.02 eV in PBEsol. Its other charges were started only there, and on another site its levels may differ.", "As the Fermi level rises through the gap, the defect's charge goes from +1 to −1. (+1/−1) lies 0.83 eV above the valence-band top and 1.92 eV below the conduction-band bottom. It takes more than one electron at once (negative U), and there the charge 0 lies 0.31 eV higher.", "Counting from the valence-band top, the study from r²SCAN+rVV10's energies, in HSE06's gap of 2.2 eV, has (+1/0) unsettled at 0.07 eV; (0/−1) at 0.34 eV. That puts (0/−1) 1.82 eV below HSE06's conduction-band bottom. That study's energy at a charge of 0 isn't plain r²SCAN's, whose self-interaction tends to spread a carrier. The trapped hole's energy is taken from its orbital, as calculated in the same structure without that carrier.", "At a charge of −1, it has 4 S at 2.44 Å, where Cd had 4 S at 2.53 Å. At a charge of +1, it has 4 S at 2.30 to 2.42 Å, where Cd had 4 S at 2.53 Å, and lies 0.4 Å off the site, and 2 S atoms have moved 1.1 Å off their sites, and two S have formed a bond of 2.11 Å.", "With self-interaction taken out, the study in r²SCAN traps a hole 0.34 eV from the valence-band top, at a charge of 0. Methods can differ by half an eV or more on such a carrier, even on one structure."]}, "run_times": {"this_property": ["Our DFT code, r²SCAN DFPT permittivity and Born charges with their ground state (12 atoms, 98 k-points, 200-point k-mesh for the density and further k-points of its own for the field's response): 51 s on 16 vCPUs (AMD EPYC).", "Our DFT code, RPA@r²SCAN dielectric matrix at one q-point with its ground state (12 atoms, 4 k-points, 1,253 empty bands, 150 eV screening cutoff): 26 s on 16 vCPUs (AMD EPYC).", "Our DFT code, DD-RSH-CAM single point (12 atoms, 72 k-points): 78 s on 16 vCPUs (AMD EPYC).", "Our DFT code, r²SCAN single point, 2 runs (12 atoms): 14 s (72 k-points) and 17 s (162 k-points) on 4 vCPUs (Intel Xeon).", "Our DFT code, r²SCAN single point with band energies, 2 runs (12 atoms, 72 k-points): 14 s (bands at 3 k-points) and 25 s (bands at 32 k-points) on 4 vCPUs (Intel Xeon).", "Our DFT code, HSE06 single point (12 atoms, 72 k-points): 48 s on 16 vCPUs (AMD EPYC).", "Our DFT code, r²SCAN single point with band energies (12 atoms, 98 k-points, bands at 4 k-points): 17 s on 4 vCPUs (AMD EPYC).", "Our DFT code, r²SCAN DFPT Γ-point phonons, permittivity and Born charges with their ground state (12 atoms, 98 k-points, 200-point k-mesh for the density and further k-points of its own for the field's response): 59 s on 16 vCPUs (AMD EPYC).", "pydefect, finite-size charge corrections, 19 runs: 2 to 3 s each on 4 vCPUs, summing to 47 s.", "Its runs, timed or not, include those on the perfect crystal, and the semilocal search for the defect's structures."]}}